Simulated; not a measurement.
{"formula": "MgHf3Co4", "space_group": "R-3m", "property": "Bader charges", "method": {"name": "r²SCAN, with Bader's analysis of the density", "program": "our DFT code", "known_error": "In our tests on over 100 crystals, our DFT code's and VASP's mean charges of an element differed by 0.01 e in the median, and by about 0.3 e at most, in perchlorates, where our DFT code's match a calculation with all the electrons."}, "notes": ["Sites are numbered by element in the order of the structure's list, and are given only where an element's atoms differ by 0.05 e or more.", "A Bader charge is not an oxidation state: in a salt it's usually smaller, and in an alloy it also counts how the atoms share the space.", "Our own script averages the atoms' charges, and gives any maximum of the density on a bond between two like atoms of a non-metal or metalloid to those atoms.", "Electrons between the atoms, as in an electride, count as an atom's unless the density has a maximum there.", "The values leave out spin–orbit coupling.", "The remaining notes are on the crystal's structure and ground state.", "r²SCAN puts the magnetic metals Cr, Fe and Co too low in energy beside many of their compounds, so one that has been made can seem unstable, most of all where that element is among its competing phases.", "r²SCAN can give a metal moments that are too large, or that the real one lacks, and can choose the wrong order."], "structure": {"cell": {"a": 4.409, "c": 21.627}, "sites": [["Mg", "3a", 0, 0, 0], ["Hf", "3b", 0, 0, 0.5], ["Hf", "6c", 0, 0, 0.2546], ["Co", "6c", 0, 0, 0.1275], ["Co", "6c", 0, 0, 0.3779]], "relaxed_in": "r²SCAN", "starting_structure": "a guess, made by putting other elements into a known structure and scaling its cell"}, "values": {"mean_charges_e": {"Mg": 1.56, "Hf": 1.37, "Co": -1.42}, "charges_of_unlike_sites_e": {"Co1": -1.27, "Co2": -1.56}, "mean_basin_volumes_Å3": {"Mg": 5.3, "Hf": 14.0, "Co": 18.5}}, "ground_state": {"method": "r²SCAN", "program": "our DFT code", "energy_above_hull_meV_per_atom": 16, "magnetic_order": "ferromagnetic"}, "run_times": {"this_property": ["Our DFT code, r²SCAN single point with Bader charges (8 atoms, 864 k-points, spin-polarised): 32 s on 16 vCPUs (AMD EPYC)."]}}